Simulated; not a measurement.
{"step": "RhCl(PF3)2* → Rh(PF3)2* + Cl*", "covered_by": "CO*, 13 in the cell, or 7.3 a nm²", "face": "Rh(211)", "about": "Part of a network of reactions for the thermal atomic layer deposition of Rh on itself. The slab was cut from the crystal at rev-vdW-DF2's lattice (a = 3.811 Å), and is 8.4 Å thick, with its lowest 50% of atoms held. It has (111) terraces three atoms wide, between (100) steps. In rev-vdW-DF2's tests of this slab with Cl, CO and an adatom, a finer k-mesh than the energies' moved an energy of adsorption by up to 0.02 eV (1.3%), a wider cell (where the site was the same) by 0.006 eV (0.4%), and more held layers by 0.03 eV (1.7%), where the percentages are of those energies' mean size. The clean slab has no moment in rev-vdW-DF2, but r²SCAN+rVV10 has a magnetic state that is 2 meV an atom lower, which isn't used.", "method": "Plane-wave PAW DFT in our DFT code. rev-vdW-DF2 made the structures and vibrations, from starts that learned potentials proposed, and r²SCAN+rVV10, optB88-vdW and RPBE are single points on those structures. optB88-vdW is close kin to rev-vdW-DF2, so their agreement shows little. RPBE has no dispersion, so it binds large fragments too weakly, to the slab and to each other. A star marks what is adsorbed. Energies are electronic, with no zero-point energy unless they say so. PET-MAD ran with D3 dispersion. The slab is Rh120, with its lowest 60 atoms held, in a cell of 1.78 nm² by 25 Å, with a dipole correction. Its k-mesh is 2×2 shifted for structures and 2×2 shifted for energies, which are extrapolated from a Gaussian smearing of 0.2 eV. Each energy had a search for lower electronic states. rev-vdW-DF2's also tested for a magnet, and the other methods have spin only where it found one. In a bond or a structure the slab's atoms are marked (s) and the layer's (l), and z is from the slab's highest atom under the layer alone. Atoms count as bonded within 1.22 times the sum of their covalent radii plus 0.1 Å, and hollows of different stacking aren't told apart. Wavenumbers are with the slab held still, so by the reduced mass the stretch of a bond to one of its atoms is too low, by up to about half where that atom is much the lighter. The layer is held still too, so the stretch of a heavy atom's bond to one of its light atoms can be several times too low. The layer's copies are spectators, and whatever the equation names is added to them. Every structure has that same count, which stay whole on the slab but are arranged anew, and its energy is taken against the layer alone, as its own search arranged it, which needn't be the lowest way. What is added can squeeze the spectators into the rest of a small cell, which can cost more than on a wide face at this coverage. Only a metal atom that is added, bare or in a complex, may bond to spectators, and not if one of its ligands is their like. Any other bond to one counts as another species, and so as another step. Whether such a layer would form, or last at a process's temperature, isn't tested here. Each reactant and product is at its lowest found, in a cell of its own with the whole layer. But RhCl(PF3)2* was sought by landing the free molecule, so a lower form may lie behind a barrier. A path may pass through such a form, and the values still count from the given one.", "the_layer_alone_in_rev-vdW-DF2": {"copies_by_their_bonds": {"C to 2 Rh": 9, "C to 3 Rh": 4}}, "search": "The learned potential PET-MAD began 18 scans and 40 guesses with the bonds half made, tried tops in 80 further arrangements of the spectators, and refined the lowest. DFT tried 3 of its lowest paths, and a lower one may exist. Moves between sites, of the spectators too, are taken to be faster than the step.", "known_errors": ["Against 15 barriers of small molecules on Ru, Rh, Ir and NiAl, derived from measurements (three are those of functionals that match molecular beams, one of them RPBE), the mean absolute error was 0.41 eV (46% of the mean size) in rev-vdW-DF2, 0.50 (55%) in r²SCAN+rVV10, 0.35 (39%) in optB88-vdW and 0.16 (18%) in RPBE. On average rev-vdW-DF2 put the 7 from the gas 0.56 eV (77%) too low, the 5 splittings on the surface 0.29 eV (31%) too low and the 3 recombinations 0.28 eV (22%) too high. In rev-vdW-DF2, 29 differences between them of over 0.2 eV (0.87 on average) were 58% off, and 86% had the right sign. So rev-vdW-DF2 missed our pass mark (0.2 eV and 25%, with differences under 50% off and 85% right in sign). RPBE met it. Trends between faces are barely tested. No measured case had a halogen, a precursor or a large ligand, or was on Mo or a silicide.", "In all 26 whole reactions that were checked against tabulated enthalpies (of metal halides, carbonyls and RuO₄), all four methods put the way from the gaseous precursor to the film too far uphill, by a mean 1.6 to 1.9 eV a molecule (47% to 57% of the mean size). Their spread doesn't show this error, and how it's shared among the steps is unknown.", "That check is of clean faces. Among spectators only two values were checked, water's binding among O on Ru and CO's barrier to burning among O on Rh (with 0.44 of a layer, against the measured 0.5), and the mean absolute error was 0.18 eV (20% of the mean size) in rev-vdW-DF2, 0.33 (37%) in r²SCAN+rVV10, 0.18 (21%) in optB88-vdW and 0.27 (30%) in RPBE. These are too few for a pass.", "A lower arrangement may exist. A fragment that is no step's reactant has seldom had such a start.", "Of 161 random states and tops on covered faces, a search twice as long from another seed found one lower by over 0.1 eV for 29 (18%), by 1.12 eV at most, and only a higher one for 25. It found one for 1 of the 2 that had none.", "In 14 random cases with no spin in the narrower cells, VASP's r²SCAN+rVV10 gave the saddles' heights over their two ends within 0.008 eV of this program's on average (1.0% of their mean size), and 0.04 eV at worst."], "outcome": "The top is a saddle that was converged on DFT's forces, with a negative curvature along its mode. DFT relaxations from its two sides gave the structures before and after it. Those could stop at 0.05 eV/Å, so either may be a shelf and no true minimum.", "top_above_the_reactants_eV": {"covered": {"rev-vdW-DF2": 0.14, "r²SCAN+rVV10": 0.15, "optB88-vdW": 0.12, "RPBE": 0.04, "range": "0.11 eV, 98% of their mean size (0.03 eV without RPBE)"}, "clean": {"rev-vdW-DF2": 0.08, "r²SCAN+rVV10": 0.07, "optB88-vdW": 0.07, "RPBE": 0.03}}, "top_above_the_free_molecule_eV": {"covered": {"rev-vdW-DF2": -3.0, "r²SCAN+rVV10": -3.64, "optB88-vdW": -3.15, "RPBE": -0.21, "range": "3.43 eV, 137% of their mean size (0.64 eV without RPBE)", "signs": "agree"}, "clean": {"rev-vdW-DF2": -4.16, "r²SCAN+rVV10": -4.73, "optB88-vdW": -4.16, "RPBE": -2.19}}, "rise_of_the_top_from_the_clean_face_eV": {"rev-vdW-DF2": 1.16, "r²SCAN+rVV10": 1.09, "optB88-vdW": 1.01, "RPBE": 1.98, "range": "0.97 eV, 74% of their mean size (0.15 eV without RPBE)", "signs": "agree"}, "entrance": "PET-MAD pressed the molecule through the layer onto the slab and lifted it off in several ways, and DFT relaxed only the highest point of the lowest one or two, with the height of its centre held and springs that keep its bonds from stretching far, which can raise it. A point whose layer then moved by over 0.8 Å is passed over, so the easiest way in may be lower. It lay 4.5 Å from the slab, and at 0.24 eV against the free molecule in rev-vdW-DF2. It was still 1.5 Å above the layer there, so that energy probably comes from bending the molecule or rearranging the layer, which weren't told apart. It may be a real cost of getting ready to bind, or may be the search's.", "rates": {"about": "By transition-state theory, at kT/h over the highest in free energy of the top and the two sides, with no tunnelling, diffusion or count of equivalent paths. Where two fragments meet, a constant is per site, and is to be multiplied by both coverages. The adsorbate's atoms vibrate harmonically on a rigid slab, with imaginary modes and those under 50 cm⁻¹ raised to that, which understates the entropy of what is loosely bound. They leave out the layer's own vibrations and the entropy of its arrangements. The products apart have no energy here, so no rise to them is counted.", "°C": [200, 300, 400], "forward": {"rev-vdW-DF2_zero_point_change_to_the_top_eV": 0.01, "rev-vdW-DF2_prefactor_over_the_top_at_300_°C_per_s": "2.3e+12", "log10_rate_constant_per_s": {"rev-vdW-DF2": [10.8, 11.1, 11.3], "r²SCAN+rVV10": [10.7, 11.0, 11.2], "optB88-vdW": [11.0, 11.2, 11.4], "RPBE": [11.9, 12.0, 12.0], "range": [1.2, 1.0, 0.8], "range_without_RPBE": [0.3, 0.2, 0.2]}}, "from_the_gas": {"about": "Of an ideal gas that is trapped at every collision, and then either leaves or takes this step, on 15 sites a nm². It assumes a free way to where the path begins, which may be a ready hole in the layer, so the real chance may be orders of magnitude lower.", "collisions_per_site_and_s_at_10_Pa": [4600.0, 4100.0, 3800.0], "log10_chance_per_collision_if_the_way_in_is_free": {"rev-vdW-DF2": [0.0, 0.0, 0.0], "r²SCAN+rVV10": [0.0, 0.0, 0.0], "optB88-vdW": [0.0, 0.0, 0.0], "RPBE": [-4.9, -5.1, -5.2], "range": [4.9, 5.1, 5.2], "range_without_RPBE": [0.0, 0.0, 0.0]}}}, "in_rev-vdW-DF2": {"apart": {"RhCl(PF3)2*": "Rh to 5 Rh; Cl to 1 Rh; P to 1 Rh"}, "along_the_path": {"before": {"eV_against_the_top_on_the_structures_mesh": 0.0, "parting_Rh1–Cl2_Å": 2.62, "bonded": "Rh to 5 Rh; Cl to 2 Rh"}, "top": {"eV_against_the_top_on_the_structures_mesh": 0.0, "parting_Rh1–Cl2_Å": 2.75, "bonded": "Rh to 5 Rh; Cl to 2 Rh"}, "after": {"eV_against_the_top_on_the_structures_mesh": -0.07, "parting_Rh1–Cl2_Å": 3.37, "bonded": "Rh to 5 Rh; Cl to 2 Rh"}}, "at_the_top": {"bonds_to_the_slab_Å": {"Rh1–Rh(s)": [2.61, 2.73, 2.76, 2.86, 2.89], "Cl2–Rh(s)": [2.36, 2.38]}, "own_bonds_Å": {"Rh1–Cl2": 2.75, "Rh1–P4": 2.2, "F3–P4": 1.57, "P4–F5": 1.56, "P4–F6": 1.57, "Rh1–P8": 2.2, "F7–P8": 1.58, "P8–F9": 1.57, "P8–F10": 1.57}, "bader_charge_e": -0.1, "bader_charges_e": {"Rh1": -0.03, "Cl2": -0.29, "F3": -0.81, "P4": 2.49, "F5": -0.79, "F6": -0.78, "F7": -0.81, "P8": 2.48, "F9": -0.78, "F10": -0.78}, "work_function_eV": {"the_layer_alone": 6.81, "with_it": 6.52}, "wavenumbers_cm-1": "21i 32 45 51 67 74 78 91 119 121 173 178 192 200 227 247 250 272 342 347 352 366 478 492 796 817 834 853 855 870", "to_the_nearest_spectators_Å": ["F3–C(l) 2.86", "F7–O(l) 2.87", "Cl2–C(l) 2.96"], "structure_Å": "Rh1 0.00 0.00 0.81; Cl2 -2.46 -0.51 1.91; F3 1.21 -2.91 1.83; P4 0.90 -1.42 2.23; F5 2.25 -1.07 2.93; F6 0.04 -1.72 3.51; F7 0.37 3.20 1.65; P8 0.32 1.71 2.16; F9 1.62 1.75 3.04; F10 -0.75 1.90 3.29; Rh(s) -0.41 1.26 -1.57; Rh(s) 0.12 -1.39 -1.57; Rh(s) 1.97 0.37 -0.86; Rh(s) -2.60 0.86 -0.01; Rh(s) -2.06 -1.85 -0.01; C(l) 2.57 -5.29 1.01; O(l) -1.83 4.97 2.19; C(l) -2.30 -3.40 1.33"}}, "notes": ["On the clean face, the Rh–Cl distance is already 2.88 Å in the minimum before the saddle, which is past what counts as a bond. "], "doubts": ["Some of these results are doubtful; see the notes after them."], "notes_on_the_results": {"doubts": ["On PET-MAD 12 of 56 starts of RhCl(PF3)2* broke up, so it may split where it reaches the slab, as most of those starts put it in a ready hole in the layer. Its state is only the lowest that stayed whole.", "RhCl(PF3)2* on the clean face is 0.16 eV higher in rev-vdW-DF2 in the lowest pose found with no bond past the usual limit.", "In rev-vdW-DF2 3 of 5 starts of RhCl(PF3)2* on the clean face didn't stay as they were. The lowest of those became Rh(PF3)* + PF3* + Cl*, 0.68 eV below the given state, which may be short-lived.", "On PET-MAD 63 of 112 starts of RhCl(PF3)2* on the clean face broke up, so it may split as it lands. Its state is only the lowest that stayed whole."]}, "run_times": ["a search for a fragment's layers with the learned potential PET-MAD (192 atoms): 8,826 s on 16 vCPUs (AMD EPYC).", "anneals by molecular dynamics, and relaxations with a learned potential, and not DFT (146 atoms): 90 s on one shared H100.", "relaxations with a learned potential, and not DFT (146 atoms): 2 s on one shared H100.", "rev-vdW-DF2 relaxation of a slab in our DFT code, 4 runs (146 atoms): 480 to 1,630 s each on 16 vCPUs (AMD EPYC, Intel Xeon).", "rev-vdW-DF2 single point on a slab in our DFT code, with a search for lower electronic states, 3 runs (146 to 156 atoms): 99 to 611 s each on 16 vCPUs (AMD EPYC).", "a search for a fragment's poses with the learned potential PET-MAD (130 atoms): 2,266 s on 16 vCPUs (AMD EPYC).", "a search for a step's saddles with the learned potential PET-MAD, 2 runs (130 to 156 atoms): 1,380 to 2,711 s each on 16 vCPUs (AMD EPYC).", "a search for a fragment's poses among spectators with the learned potential PET-MAD (156 atoms): 1,688 s on 16 vCPUs (AMD EPYC).", "rev-vdW-DF2 search for a saddle and its ends in our DFT code, with the learned potential PET-MAD choosing the steps (156 atoms): 7,787 s on 16 vCPUs (Intel Xeon).", "r²SCAN+rVV10 single point on a slab in our DFT code, with a search for lower electronic states, 2 runs (146 to 156 atoms): 263 to 353 s each on 16 vCPUs (AMD EPYC).", "optB88-vdW single point on a slab in our DFT code, with a search for lower electronic states, 2 runs (146 to 156 atoms): 119 to 268 s each on 16 vCPUs (AMD EPYC, Intel Xeon).", "RPBE single point on a slab in our DFT code, with a search for lower electronic states, 2 runs (146 to 156 atoms): 87 to 132 s each on 16 vCPUs (AMD EPYC).", "rev-vdW-DF2 force constants of an adsorbate by finite differences in our DFT code, 2 runs (156 atoms): 2,271 to 4,722 s each on 16 vCPUs (Intel Xeon)."]}